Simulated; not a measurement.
{"formula": "La3NiAu", "space_group": "C2/m", "property": "Bader charges", "method": {"name": "r²SCAN, with Bader's analysis of the density", "program": "our DFT code", "known_error": "In our tests on over 100 crystals, our DFT code's and VASP's mean charges of an element differed by 0.01 e in the median, and by about 0.3 e at most, in perchlorates, where our DFT code's match a calculation with all the electrons."}, "notes": ["Sites are numbered by element in the order of the structure's list, and are given only where an element's atoms differ by 0.05 e or more.", "A Bader charge is not an oxidation state: in a salt it's usually smaller, and in an alloy it also counts how the atoms share the space.", "Our own script averages the atoms' charges, and gives any maximum of the density on a bond between two like atoms of a non-metal or metalloid to those atoms.", "Electrons between the atoms, as in an electride, count as an atom's unless the density has a maximum there.", "The values leave out spin–orbit coupling."], "caution": "The crystal's structure or ground state is in some doubt; see the notes after the results.", "values": {"mean_charges_e": {"La": 0.98, "Ni": -1.25, "Au": -1.68}, "charges_of_unlike_sites_e": {"La1": 1.07, "La2": 1.21, "La3": 0.68}, "mean_basin_volumes_Å3": {"La": 28.1, "Ni": 21.6, "Au": 34.6}, "electrons_outside_the_atoms_per_formula_unit": 0.03}, "structure": {"cell": {"a": 16.359, "b": 4.023, "c": 8.595, "beta": 94.76}, "sites": [["La", "4i", 0.0497, 0, 0.3115], ["La", "4i", 0.2395, 0, 0.7019], ["La", "4i", 0.3924, 0, 0.0366], ["Ni", "4i", 0.213, 0, 0.0698], ["Au", "4i", 0.4033, 0, 0.4199]], "relaxed_in": "r²SCAN", "starting_structure": "a calculated one from the Alexandria database"}, "ground_state": {"method": "r²SCAN", "program": "our DFT code", "energy_above_hull_meV_per_atom": 17, "magnetic_order": "ferromagnetic", "kind_of_order_is_decided_in_this_method": false}, "notes_on_the_results": {"notes": ["The density has maxima away from the nuclei, whose 0.03 electrons per formula unit belong to no atom.", "The remaining notes are on the crystal's structure and ground state.", "The magnetic order is undecided, since a rougher run with opposed spins, which are slight within the atomic spheres, ended near or below parallel spins and wasn't followed up. DFT often gives a metal weak moments that the real one lacks, so this one's may not be real."]}, "run_times": {"this_property": ["Our DFT code, r²SCAN single point with Bader charges (10 atoms, 360 k-points, spin-polarised): 90 s on 16 vCPUs (AMD EPYC)."]}}